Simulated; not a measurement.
{"formula": "Gd2Mo2O7", "space_group": "I4_1/a", "property": "core-level shift in X-ray photoemission", "of": {"line": "Mo 3d", "reference": "molybdenum, in space group 229"}, "method": {"name": "r²SCAN without a U or spin–orbit coupling, with a core electron lifted to the Fermi level on one atom in a supercell of 88 atoms, and the valence electrons relaxed (ΔSCF). Our own script subtracts the reference crystal's result", "program": "VASP 6.6.1", "known_error": "Our only tests on magnets were ten lines of Fe, Co, Ni, NiO, Co₃Sn₂S₂, CuBi₂O₄ and VN (to which r²SCAN gives moments), of which divalent Cu's lay 1.5 eV below the measured one, and the others from 0.7 below to 0.4 above, while in ionic oxides without moments most lines were about 1 eV too high."}, "notes": ["The f states of Gd are treated as ordinary bands, without spin–orbit coupling or a correction for their correlation. If they lie at the Fermi level, both the hole's screening and the energy, which is counted from there, are less sure than usual.", "A positive shift is a higher binding energy than the reference's. The initial-state part is from the level's depth in the ground state, and the screening part is positive where the hole is screened less well than in the reference. Satellites, vibrations and surfaces are left out.", "The level's depth is from the crystal's own cell, and the screening part from two runs of the supercell with the same settings, with the hole and without. There the hole's atom is a species of its own, and the others may have softer PAW files.", "The reference was calculated at its measured structure.", "The remaining notes are on the crystal's structure and ground state.", "The gap in r²SCAN+U may be too narrow, but a U on Mo or W can also open a gap in a crystal that is really a metal.", "r²SCAN+U can choose the wrong magnetic order, or give one to a crystal that really has none.", "With a U, an order of the d orbitals can distort a crystal far more than it really does."], "caution": "Some of these results are doubtful; see the notes after them.", "values": {"binding_energy_shift_eV": null, "counted_from": "the Fermi level", "reference_counted_from": "the Fermi level"}, "structure": {"origin_choice": 2, "cell": {"a": 7.346, "c": 10.361}, "sites": [["Gd", "8c", 0, 0, 0], ["Mo", "8d", 0, 0, 0.5], ["O", "4a", 0, 0.25, 0.125], ["O", "8e", 0, 0.25, 0.4153], ["O", "16f", 0.2086, 0.0366, 0.6328]], "relaxed_in": "r²SCAN+U (U = 2.7 eV on Mo)", "starting_structure": "a calculated one from the Materials Project"}, "ground_state": {"method": "r²SCAN+U", "program": "our DFT code", "energy_above_hull_meV_per_atom": 0, "magnetic_order": "ferromagnetic"}, "notes_on_the_results": {"notes": ["Without any hole, VASP's electrons ended with no gap, and so not in the crystal's own state. These numbers are that other state's, and aren't counted as this crystal's values.", "These are the figures that aren't counted. Mo: 228.78 eV, which is 0.88 higher than in molybdenum: +1.15 from the level's depth in the ground state, and −0.27 from the screening of the hole.", "The spins were started in the crystal's ferromagnetic order, but without its U. The reference, molybdenum, is calculated with no moments allowed, so any shift includes what the moments themselves do. The calculated moment on Mo, if it is real, would split the line into a multiplet. That is left out, since the level is averaged over both spins, so a spectrum's tallest peak may lie elsewhere. The hole changes its atom's valence moment from 1.1 to 1.8 μB. A real line then has satellites, and this is the energy of its best screened part.", "Its ground state has a gap, but any that it has in VASP's r²SCAN is too narrow to be told from none on this mesh, so it is treated as a metal.", "The remaining notes are on the crystal's structure and ground state.", "The crystal's relaxation began in space group Fd-3m with 22 atoms in the primitive cell, and didn't keep that symmetry."]}, "run_times": {"this_property": ["VASP, r²SCAN ground state with its core levels, 2 runs: 26 s (1 atom, 24×24×24 k-mesh) and 15 min (22 atoms, 5×5×5 k-mesh, spin-polarised) on 16 vCPUs.", "VASP, r²SCAN ΔSCF core-level binding energy from a ground state and a core-hole run, 2 runs: 4.3 min (27 atoms, 4×4×4 k-mesh) and 2.8 h (88 atoms, 3×3×3 k-mesh, spin-polarised) on 16 vCPUs (AMD EPYC).", "Together these used 51 vCPU-hours.", "Its runs, timed or not, include those on its reference."]}}